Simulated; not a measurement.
{"formula": "CaHf2TeO8", "space_group": "Cmmm", "property": "relaxed structure and formation energy", "method": {"name": "r²SCAN", "program": "dft", "known_error": "On oxides and halides in our tests, it missed measured formation enthalpies by 0.07 eV per atom and volumes by 1% on average. Its competing phases and elements may have used one too. Put on one zero, their energies agreed within 0.13 meV per atom in nine of ten, but about one magnetic run in fifty ended in another state."}, "notes": ["A learned potential took the relaxation's first steps, and DFT finished it. No distortion of lower symmetry was looked for, except any that an order of spins or orbitals brings, so the crystal may be unstable against one.", "The values with spin–orbit coupling rest on a further run, with no atom moved. All the others leave it out.", "The hull is built from a list of measured and predicted phases of these elements, in the same method. Most of those were relaxed by a learned potential and then loosely by DFT, which in a few left the potential's cell as it was.", "In our tests the cohesive energies of 22 transition metals missed by 0.4 eV per atom on average, and a compound carries its elements' errors in proportion.", "A label such as O1 counts that element's sites, in the structure's order.", "The formation energy is relative to fcc Ca, hcp Hf, trigonal Te and O₂ molecules.", "Our list of phases has no other structure of this formula, so none was compared.", "The gap in r²SCAN is typically 20 to 30% too narrow, by our tests."], "structure": {"cell": {"a": 6.727, "b": 6.869, "c": 6.562}, "sites": [["Ca", "2a", 0, 0, 0], ["Hf", "4l", 0, 0.5, 0.2445], ["Te", "2d", 0, 0, 0.5], ["O", "4i", 0, 0.3207, 0], ["O", "4j", 0, 0.2867, 0.5], ["O", "8o", 0.196, 0, 0.289]], "relaxed_in": "r²SCAN", "before_relaxation": {"source": "a calculated one from the Alexandria database", "space_group": "Cmmm", "cell": {"a": 6.785, "b": 6.929, "c": 6.6}, "sites": [["Ca", "2a", 0, 0, 0], ["Hf", "4l", 0, 0.5, 0.244], ["Te", "2d", 0, 0, 0.5], ["O", "4i", 0, 0.3215, 0], ["O", "4j", 0, 0.2885, 0.5], ["O", "8o", 0.1969, 0, 0.2873]]}}, "values": {"formation_energy_eV_per_atom": -2.823, "energy_above_hull_meV_per_atom": 59, "cohesive_energy_eV_per_atom": 6.14, "band_gap_eV": 2.95, "gap_is_direct": false, "least_direct_gap_eV": 3.29, "density_g_per_cm3": 7.15, "volume_Å3_per_atom": 12.64, "magnetic_order": "none", "formation_energy_with_spin_orbit_eV_per_atom": -2.815, "band_gap_with_spin_orbit_eV": 2.96, "least_direct_gap_with_spin_orbit_eV": 3.29, "dimensions_of_bonding": 3, "is_polar": false, "nearest_neighbours_Å": {"Te–O": 1.91, "Hf–O": 2.02, "Ca–O": 2.2}, "neighbours": {"Ca": "6 O (2 at 2.20 and 4 at 2.31 Å) [CaO₆ octahedron, angles 70 to 110°]", "Hf": "6 O (2 at 2.02, 2 at 2.07 and 2 at 2.23 Å) [HfO₆ octahedron, uneven bonds, angles 75 to 101°]", "Te": "6 O (4 at 1.91 and 2 at 1.97 Å) [TeO₆ octahedron]", "O1": "2 Hf at 2.02 Å and 1 Ca at 2.20 Å", "O2": "1 Te at 1.97 Å and 2 Hf at 2.23 Å", "O3": "1 Te at 1.91 Å, 1 Hf at 2.07 Å and 1 Ca at 2.31 Å"}, "shortest_distances_of_other_pairs_Å": {"Hf–Hf": 3.21, "Ca–Hf": 3.73}, "lowest_mixture_of_other_formulas": [{"formula": "HfO2", "space_group": "P2_1/c", "share_of_atoms": 0.5, "formation_energy_eV_per_atom": -3.802, "structure_is_from": "the Materials Project"}, {"formula": "CaTeO4", "space_group": "Pbcn", "share_of_atoms": 0.5, "formation_energy_eV_per_atom": -1.963, "structure_is_from": "the Materials Project"}], "energy_above_that_mixture_meV_per_atom": 59}, "notes_on_the_results": {"notes": ["Through its 6 O, Ca shares edges with 2 Te, and corners with 8 Hf. Through its 6 O, Hf shares edges with 2 Hf, and corners with 4 Ca and 4 Te. Through its 6 O, Te shares edges with 2 Ca, and corners with 8 Hf.", "No moments survive from a start with parallel spins.", "The band gap is indirect, from Γ to the zone-boundary point k = (0, 1, 0). The least direct gap lies at Γ. Here k is in the reciprocal axes of the conventional cell."]}, "run_times": {"relaxation_and_ground_state": ["The learned potential PET-MAD, first guess at the structure, which DFT may not use (12 atoms): 14 s on 4 vCPUs (AMD EPYC).", "r²SCAN single point, 3 runs (12 atoms): from 6 s (36 k-points) to 19 s (256 k-points) on 4 vCPUs (AMD EPYC), summing to 40 s.", "r²SCAN relaxation (12 atoms, 72 k-points, 5 steps): 13 s on 4 vCPUs (AMD EPYC).", "r²SCAN single point with band energies, 2 runs (12 atoms, 72 k-points): 8 s (bands at 8 k-points) and 20 s (bands at 91 k-points) on 4 vCPUs (AMD EPYC).", "r²SCAN+SOC single point with band energies (12 atoms, 36 k-points, bands at 12 k-points): 8 s on 16 vCPUs (AMD EPYC).", "Together these used 8.5 vCPU-minutes."]}}